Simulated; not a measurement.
{"fragment": "Al(CH3)2ClF", "formula": "AlC2H6ClF", "face": "RuAl(100)", "about": "Part of a network of reactions for the thermal atomic layer deposition of RuAl on itself. The slab was cut from the crystal at rev-vdW-DF2's lattice (a = 2.993 Å), and is 8.8 Å thick, with its lowest 57% of atoms held and Al outermost. In rev-vdW-DF2 it had the lowest surface energy of 8 endings of 5 low-index faces that aren't polar, each in its smallest cell, at chemical potentials midway between those of the film's equilibria with its two neighbouring solids. In rev-vdW-DF2's tests of this slab with Cl, CO and an adatom, a finer k-mesh than the energies' moved an energy of adsorption by up to 0.02 eV (0.9%), a wider cell (where the site was the same) by 0.02 eV (0.9%), and more held layers by 0.02 eV (1.2%), where the percentages are of those energies' mean size.", "method": "Plane-wave PAW DFT. rev-vdW-DF2 made the structures and vibrations, from starts that learned potentials proposed, and r²SCAN+rVV10, optB88-vdW and RPBE are single points on those structures. optB88-vdW is close kin to rev-vdW-DF2, so their agreement shows little, and RPBE has no dispersion, so it binds large fragments too weakly. A star marks what is adsorbed. Each fragment is alone in its cell on a clean face, where a film that grows is crowded and rough. Energies are electronic, with no zero-point energy unless they say so. The slab is Al48Ru36, with its lowest 48 atoms held, in a cell of 1.07 nm² by 27.5 Å, with a dipole correction. Its k-mesh is 2×2 shifted for structures and 3×3 for energies, which are extrapolated from a Gaussian smearing of 0.2 eV. Each energy had a search for lower electronic states. rev-vdW-DF2's also tested for a magnet, and the other methods have spin only where it found one. Free molecules and solids were relaxed in rev-vdW-DF2 too, in cells and meshes of their own, and each method has one cutoff for them and the slab. Atoms count as bonded within 1.22 times the sum of their covalent radii plus 0.1 Å, and hollows of different stacking aren't told apart. Wavenumbers are with the slab held still, so by the reduced mass the stretch of a bond to one of its atoms is too low, by up to about half where that atom is much the lighter.", "search": "The learned potential PET-MAD relaxed 112 starts, which were made by docking it at random sites. It then tried 96 changes to the lowest. Another learned potential relaxed 144 more starts. DFT relaxed 5 of the proposed structures.", "known_errors": ["Against 9 binding energies of H, O and small molecules on Ru, Rh and Ir, derived from measurements, the mean absolute error was 0.33 eV (29% of the mean size) in rev-vdW-DF2, 0.49 (43%) in r²SCAN+rVV10, 0.33 (29%) in optB88-vdW and 0.29 (25%) in RPBE. In rev-vdW-DF2, all of them were too strong. RPBE's error is mostly that of NH₃ and two alkanes, which it binds too weakly or not at all. In rev-vdW-DF2, 7 differences between them of over 0.2 eV (0.61 on average) were 25% off, and 100% had the right sign. So rev-vdW-DF2 missed our pass mark (0.2 eV and 25%, with differences under 50% off and 85% right in sign). Trends between faces are barely tested. No measured case had a halogen, a precursor or a large ligand, or was on Mo or a compound.", "In all 26 whole reactions that were checked against tabulated enthalpies (of metal halides, carbonyls and RuO₄), all four methods put the way from the gaseous precursor to the film too far uphill, by a mean 1.6 to 1.9 eV a molecule (47% to 57% of the mean size). Their spread doesn't show this error, and how it's shared among the steps is unknown.", "A random 75 early fragments were searched again, about three times as hard and from another seed. In rev-vdW-DF2 that found a state over 0.1 eV lower (3% of a mean formation energy) in 6 of them, by at most 0.8 eV. The larger ones among them had had about 50 to 65 starts on PET-MAD, where later ones have 112."], "first_starts_that_became_something_else_on_PET-MAD": {"Al(CH3)2F* + Cl*": 4}, "formation_energy_eV": {"reaction": "Al(solid) + 2 CH4(g) + HCl(g) + HF(g) → Al(CH3)2ClF* + 2 H2(g)", "rev-vdW-DF2": -3.89, "r²SCAN+rVV10": -4.04, "optB88-vdW": -4.34, "RPBE": -2.88, "range": "1.46 eV, 39% of their mean size (0.45 eV without RPBE)", "signs": "agree"}, "in_rev-vdW-DF2": {"bonded": "Cl to 1 Al; F to 1 Al", "bonds_to_the_slab_Å": {"Cl10–Al(s)": [2.44], "F11–Al(s)": [1.86]}, "own_bonds_Å": {"Al1–C2": 1.95, "Al1–C6": 1.96, "Al1–Cl10": 2.31, "Al1–F11": 1.81}, "bader_charge_e": -1.01, "bader_charges_e": {"Al1": 2.35, "C2": -0.71, "C6": -0.71, "Cl10": -0.89, "F11": -0.97}, "work_function_eV": {"clean": 3.36, "with_it": 3.82}, "largest_move_of_a_slab_atom_Å": 0.13, "poses_and_their_eV_above_it_on_the_structures_mesh": [["Cl to 1 Al; F to 1 Al", 0.0], ["Al to 4 Al and 1 Ru; C to 1 Al (×2); Cl to 1 Al; F to 1 Al", 0.0]], "structure_Å": "Al1 0.00 0.00 3.43; C2 -0.91 1.03 4.82; H3 -0.26 1.83 5.22; H4 -1.82 1.51 4.43; H5 -1.21 0.40 5.67; C6 1.70 -0.95 3.62; H7 1.95 -1.57 2.74; H8 1.70 -1.62 4.49; H9 2.54 -0.24 3.77; Cl10 -1.56 -1.47 2.57; F11 0.16 1.09 1.99; Al(s) -1.49 -1.42 0.13; Al(s) 0.17 1.08 0.13"}, "run_times": ["a search for a fragment's poses with the learned potential PET-MAD (95 atoms): 497 s on 16 vCPUs (Intel Xeon).", "relaxations with a learned potential, and not DFT (95 atoms): 25 s on one shared H100.", "rev-vdW-DF2 relaxation of a slab, 6 runs (84 to 95 atoms): 28 to 223 s each on 16 vCPUs (AMD EPYC, Intel Xeon).", "rev-vdW-DF2 single point on a slab, with a search for lower electronic states, 4 runs (84 to 95 atoms): 16 to 961 s each on 16 vCPUs (AMD EPYC, Intel Xeon).", "r²SCAN+rVV10 single point on a slab, with a search for lower electronic states, 2 runs (84 to 95 atoms): 105 to 219 s each on 16 vCPUs (AMD EPYC, Intel Xeon).", "optB88-vdW single point on a slab, with a search for lower electronic states, 2 runs (84 to 95 atoms): 30 to 180 s each on 16 vCPUs (AMD EPYC, Intel Xeon).", "RPBE single point on a slab, with a search for lower electronic states, 2 runs (84 to 95 atoms): 25 to 32 s each on 16 vCPUs (AMD EPYC).", "rev-vdW-DF2 force constants of an adsorbate by finite differences in the DFT code, 2 runs (95 atoms): 422 to 546 s each on 16 vCPUs (AMD EPYC)."]}